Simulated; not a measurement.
{"formula": "Rh2In3", "space_group": "Immm", "property": "electric field gradients and quadrupole couplings", "method": {"name": "r²SCAN", "program": "dft", "known_error": "In our tests on 74 crystals, 83 quadrupole couplings of various elements lay typically 10% from the measured ones, and within 25% four times in five, though small ones can be far off."}, "notes": ["The gradients are for atoms at rest. Vzz is the tensor's principal value of largest size. A coupling is the size of eQVzz/h, for the isotope's tabulated quadrupole moment Q (Stone, IAEA, INDC(NDS)-0833, 2021). A site's number counts its element's sites in the structure's order.", "Spin–orbit coupling is left out, which can move the gradients at and beside In. In our tests it moved some heavy elements' by next to nothing, and Bi's in Bi₂Se₃ by over half."], "caution": "Some of these results are doubtful; see the notes after them.", "values": {"sites": {"Rh": {"Vzz_1e21_V_per_m2": -4.79, "asymmetry": 0.04}, "In1": {"Vzz_1e21_V_per_m2": 28.5, "asymmetry": 0.7, "Vzz_axis": "along c", "isotope": "115In", "quadrupole_coupling_size_MHz": 532, "highest_NQR_line_MHz": 85.0}, "In2": {"Vzz_1e21_V_per_m2": 6.43, "asymmetry": 0.97, "Vzz_axis": "along b", "isotope": "115In", "quadrupole_coupling_size_MHz": 120, "highest_NQR_line_MHz": 18.4}}}, "structure": {"cell": {"a": 4.212, "b": 5.828, "c": 7.633}, "sites": [["Rh", "4g", 0, 0.2689, 0], ["In", "2b", 0, 0.5, 0.5], ["In", "4i", 0, 0, 0.3054]], "relaxed_in": "r²SCAN", "starting_structure": "a calculated one from the Alexandria database"}, "ground_state": {"method": "r²SCAN", "program": "dft", "energy_above_hull_meV_per_atom": 96, "magnetic_order": "none"}, "notes_on_the_results": {"notes": ["By Löwdin's projections, In1's p orbital along the axis of Vzz holds 0.48 electrons, and the two across it 0.71 each on average; In2's p orbital along the axis of Vzz holds 0.61 electrons, and the two across it 0.70 each on average. These counts move charge from anions to cations, so they compare only between sites with like neighbours, and to about 0.03 electron. In our tests such counts followed large changes of a gradient, but not always those of about 10%.", "At Rh, a coarser mesh of k-points may change the gradient by up to a quarter, or by 0.04 × 10²¹ V/m² where it is small.", "Where the asymmetry is near 1, Vzz's sign and axis say little.", "The remaining notes are on the crystal's structure and ground state.", "Another structure of this formula, one from Alexandria in space group P-3m1, lies 77 meV per atom below the crystal."]}, "run_times": {"this_property": ["r²SCAN single point with electric field gradients (5 atoms, 4,800 k-points): 17 s on 16 vCPUs (Intel Xeon).", "r²SCAN single point with electric field gradients (5 atoms, 2,025 k-points): 37 s on 4 vCPUs (Intel Xeon).", "r²SCAN single point (5 atoms, 1,152 k-points): 37 s on 4 vCPUs (Intel Xeon).", "Together these used 9.5 vCPU-minutes."]}}